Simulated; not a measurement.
{"formula": "FeNi2ZnC", "space_group": "P4/mmm", "property": "magnetic ground state among collinear orders", "method": {"name": "r²SCAN", "program": "dft", "known_error": "On metals of V to Ni other than oxides and halides in our tests, it told rightly whether a magnet has a net moment or is an antiferromagnet in 82 of 96, made strong magnets' net moments 14% too large on average, and gave moments to 13 of 22 that have no magnetic order. Its competing phases and elements may have used any of our builds. Put on one zero, their energies agreed within 0.13 meV per atom in nine of ten, but about one magnetic run in fifty ended in another state."}, "notes": ["The moments are spins alone, and a site's is that within a sphere whose radius is about 0.4 of its atom's shortest bond.", "r²SCAN puts the magnetic metals Cr, Fe and Co too low in energy beside many of their compounds, so one that has been made can seem unstable, most of all where that element is among its competing phases.", "Plain r²SCAN's moments in the antiferromagnetic metals that we tested were about right where the measured ones are large, but 1 to 2 μB too high where those are about 2 μB or less. Plain r²SCAN also gives moments, small or large, to many metals that have no magnetic order."], "caution": "Some of these results are doubtful; see the notes after them.", "structure": {"cell": {"a": 3.752, "c": 3.781}, "sites": [["Fe", "1a", 0, 0, 0], ["Ni", "2e", 0, 0.5, 0.5], ["Zn", "1c", 0.5, 0.5, 0], ["C", "1b", 0, 0, 0.5]], "relaxed_in": "r²SCAN", "starting_structure": "a calculated one from the Alexandria database"}, "values": {"magnetic_order": "antiferromagnetic", "kind_of_order_is_decided_in_this_method": true, "net_moment_μB_per_formula_unit": 0.0, "site_moments_μB": {"Fe": [2.07, -2.07], "C": [0.05, -0.05]}, "list_of_orders": [{"order": "the ground state's order (spins opposed in all of the Fe–Fe pairs at 3.76 Å and none at 3.79 Å)", "energy_meV_per_magnetic_atom": -149}, {"order": "spins opposed in none of the Fe–Fe pairs at 3.76 Å and all at 3.79 Å", "energy_meV_per_magnetic_atom": -82}, {"order": "spins opposed in half of the Fe–Fe pairs at 3.76 Å and none at 3.79 Å", "energy_meV_per_magnetic_atom": -62}, {"order": "spins opposed in half of the Fe–Fe pairs at 3.76 Å and all at 3.79 Å", "energy_meV_per_magnetic_atom": -56}, {"order": "parallel spins", "energy_meV_per_magnetic_atom": 0}]}, "ground_state": {"method": "r²SCAN", "program": "dft", "energy_above_hull_meV_per_atom": 147}, "notes_on_the_results": {"notes": ["By their coarse meshes of k-points, the list's energies can be several meV off.", "Spins are opposed in all of the Fe–Fe pairs at 3.75 Å and in none at 3.78 Å. The spins form alternating (110) layers, 2.7 Å apart.", "This is the lowest state found from 11 collinear starts. The list's distances and energies, per Fe, are from rougher runs with fewer k-points, on the structure relaxed from parallel spins. With the two compared states relaxed and with the full k-points, this state lies 151 meV per Fe below parallel spins. The list leaves out further states, from −25 up."]}}